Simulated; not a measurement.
{"formula": "Ba3Pt2Sb3", "space_group": "Cmcm", "property": "Mössbauer parameters", "of": {"nucleus": "121Sb"}, "method": {"name": "r²SCAN+rVV10", "program": "dft", "known_error": "In our tests its isomer shifts missed 16 measured ones by 0.5 mm/s on average, and its quadrupole couplings missed 83 measured ones of various elements, three of them Sb's, by 10% in the median."}, "notes": ["The parameters are for atoms at rest. Velocities are for the γ ray of 37.13 keV. The coupling is eQVzz, for the ground level's tabulated quadrupole moment Q of −543 mb (Stone, IAEA, INDC(NDS)-0833, 2021). A site's number counts its element's sites in the structure's order.", "The isomer shift is against InSb, from the density at the nucleus by a straight line that is fitted to the measured shifts of 16 sites. In our tests that line put InSb itself at +0.47 mm/s, and not at zero. How well it ranks similar crystals hasn't been tested.", "Spin–orbit coupling is left out, which can move the gradients at and beside Pt and Sb. In our tests it moved some heavy elements' by next to nothing, and Bi's in Bi₂Se₃ by over half.", "Where the asymmetry is near 1, the signs and Vzz's axis say little."], "caution": "Some of these results are doubtful; see the notes after them.", "structure": {"cell": {"a": 4.552, "b": 12.467, "c": 17.582}, "sites": [["Ba", "4c", 0, 0.0578, 0.25], ["Ba", "8f", 0, 0.3544, 0.0943], ["Pt", "8f", 0, 0.3572, 0.6259], ["Sb", "4c", 0, 0.7688, 0.25], ["Sb", "8f", 0, 0.0857, 0.0559]], "relaxed_in": "r²SCAN+rVV10", "starting_structure": "a calculated one from the Alexandria database"}, "values": {"sites": {"Sb1": {"isomer_shift_mm_per_s": 1.13, "quadrupole_coupling_mm_per_s": 4.05, "Vzz_1e21_V_per_m2": -9.23, "asymmetry": 0.64, "Vzz_axis": "along b"}, "Sb2": {"isomer_shift_mm_per_s": 0.76, "quadrupole_coupling_mm_per_s": 12.96, "Vzz_1e21_V_per_m2": 29.6, "asymmetry": 0.99}}, "mean_isomer_shift_mm_per_s": 0.88}, "ground_state": {"method": "r²SCAN+rVV10", "program": "dft", "energy_above_hull_meV_per_atom": 26, "magnetic_order": "none"}, "notes_on_the_results": {"notes": ["At Sb2 the asymmetry is so near 1 that the quadrupole coupling and Vzz have no sign.", "By Löwdin's projections, Sb1's valence shell holds 1.53 s and 3.72 p electrons, of which the p orbital along the axis of Vzz holds 1.29 electrons, and the two across it 1.21 each on average; Sb2's valence shell holds 1.54 s and 3.58 p electrons, of which the p orbital along the axis of Vzz holds 1.40 electrons, and the two across it 1.09 each on average. These counts move charge from anions to cations, so they compare only between sites with like neighbours, and to about 0.03 electron. In our tests such counts followed large changes of a gradient, but not always those of about 10%. In a few test crystals an s electron was worth about −19 mm/s of shift, and a p electron +1."]}, "run_times": {"this_property": ["r²SCAN+rVV10 single point with electric field gradients, 2 runs (16 atoms): 24 s (192 k-points) and 67 s (450 k-points) on 16 vCPUs (AMD EPYC).", "r²SCAN+rVV10 single point (16 atoms, 192 k-points): 34 s on 16 vCPUs (AMD EPYC).", "Together these used 33 vCPU-minutes."]}}